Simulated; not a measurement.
{"formula": "Cs2PbCo3F12", "space_group": "P-1", "property": "electric field gradients and quadrupole couplings", "method": {"name": "r²SCAN+U (U = 2.3 eV on Co)", "program": "dft", "known_error": "In our tests on 74 crystals, none a known magnet or with a U, 83 quadrupole couplings lay typically 10% from the measured ones, but small ones can be far off, and in four salts with nearly degenerate d orbitals Fe's Mössbauer splittings were mostly 1.6 to 3 times too large."}, "notes": ["The gradients are for atoms at rest. Vzz is the tensor's principal value of largest size. A coupling is the size of eQVzz/h, for the isotope's tabulated quadrupole moment Q (Stone, IAEA, INDC(NDS)-0833, 2021). A site's number counts its element's sites in the structure's order.", "Spin–orbit coupling is left out, which can move the gradients at and beside Pb. In our tests it moved some heavy elements' by next to nothing, and Bi's in Bi₂Se₃ by over half.", "We haven't compared a gradient at Pb with measurement, so the known error doesn't cover it.", "The gradients are those of the magnetic state, whose order, uneven filling of the orbitals or slight distortion can give a site a gradient or an asymmetry that the structure's symmetry forbids. Where it makes a site's atoms differ, the largest is given. An NQR line leaves out the hyperfine field of that order, which would split it.", "The remaining notes are on the crystal's structure and ground state.", "In our tests on five chlorides and bromides, the gap in r²SCAN with a U was up to 1.5 eV too narrow. We have tested no fluoride, whose gap may be several eV too narrow.", "r²SCAN+U can choose the wrong magnetic order, or give one to a crystal that really has none.", "With a U, an order of the d orbitals can distort a crystal far more than it really does."], "caution": "The crystal's structure or ground state is in some doubt; see the notes after the results.", "structure": {"cell": {"a": 7.314, "b": 7.317, "c": 7.54, "alpha": 91.52, "beta": 118.14, "gamma": 119.04}, "sites": [["Cs", "2i", 0.234, 0.3983, 0.6238], ["Pb", "1a", 0, 0, 0], ["Co", "1c", 0, 0.5, 0], ["Co", "1d", 0.5, 0, 0], ["Co", "1f", 0.5, 0, 0.5], ["F", "2i", 0.1626, 0.7535, 0.9167], ["F", "2i", 0.2081, 0.6844, 0.2945], ["F", "2i", 0.2151, 0.4157, 0.0425], ["F", "2i", 0.2785, 0.1114, 0.3761], ["F", "2i", 0.3711, 0.1705, 0.9532], ["F", "2i", 0.385, 0.9099, 0.7033]], "relaxed_in": "r²SCAN+U (U = 2.3 eV on Co)", "starting_structure": "a calculated one from the Alexandria database"}, "values": {"sites": {"Cs": {"Vzz_1e21_V_per_m2": -3.05, "asymmetry": 0.79, "isotope": "133Cs", "quadrupole_coupling_size_MHz": 0.253, "highest_NQR_line_MHz": 0.051}, "Pb": {"Vzz_1e21_V_per_m2": -24.0, "asymmetry": 0.55}, "Co1": {"Vzz_1e21_V_per_m2": 18.0, "asymmetry": 0.4, "Vzz_axis": "at 17° to its shortest bond (to F)", "isotope": "59Co", "quadrupole_coupling_size_MHz": 183, "highest_NQR_line_MHz": 38.5}, "Co2": {"Vzz_1e21_V_per_m2": 17.2, "asymmetry": 0.4, "Vzz_axis": "towards a neighbouring F", "isotope": "59Co", "quadrupole_coupling_size_MHz": 174, "highest_NQR_line_MHz": 36.8}, "Co3": {"Vzz_1e21_V_per_m2": 9.03, "asymmetry": 0.44, "Vzz_axis": "at 56° to its shortest bond (to F)", "isotope": "59Co", "quadrupole_coupling_size_MHz": 91.7, "highest_NQR_line_MHz": 19.3}, "F1": {"Vzz_1e21_V_per_m2": 9.42, "asymmetry": 0.46}, "F2": {"Vzz_1e21_V_per_m2": 9.87, "asymmetry": 0.07}, "F3": {"Vzz_1e21_V_per_m2": 7.05, "asymmetry": 0.44}, "F4": {"Vzz_1e21_V_per_m2": 5.18, "asymmetry": 0.31}, "F5": {"Vzz_1e21_V_per_m2": 7.04, "asymmetry": 0.49}, "F6": {"Vzz_1e21_V_per_m2": 9.04, "asymmetry": 0.14}}}, "ground_state": {"method": "r²SCAN+U", "program": "dft", "energy_above_hull_meV_per_atom": 11, "magnetic_order": "ferrimagnetic", "kind_of_order_is_decided_in_this_method": false}, "notes_on_the_results": {"notes": ["By Löwdin's projections, Co1's d orbitals hold 6.71 electrons, and dxy + dx²−y² − (dxz + dyz)/2 − dz² is +0.75, with z along the axis of Vzz; Co2's d orbitals hold 6.71 electrons, and dxy + dx²−y² − (dxz + dyz)/2 − dz² is +0.74, with z along the axis of Vzz; Co3's d orbitals hold 7.16 electrons, and dxy + dx²−y² − (dxz + dyz)/2 − dz² is +0.34, with z along the axis of Vzz. These counts move charge from anions to cations, so they compare only between sites with like neighbours, and to about 0.03 electron. A positive imbalance makes Vzz more positive, but uneven p orbitals, which aren't counted, often outweigh it.", "The remaining notes are on the crystal's structure and ground state.", "The crystal's relaxation moved far from the starting structure.", "The crystal's relaxation began in space group R-3m with 18 atoms in the primitive cell, and didn't keep that symmetry.", "The magnetic order is undecided, since the lowest states are too close to rank with confidence.", "The gap depends on the order: in r²SCAN+U and on the same k-points, another state, with opposed spins and no net moment, has a gap that is 0.08 eV wider.", "The electrons with a U may settle in several states, and this is the lowest that a search found in this cell."]}, "run_times": {"this_property": ["r²SCAN+U single point with electric field gradients (18 atoms, 144 k-points, spin-polarised): 2.4 min on 16 vCPUs (Intel Xeon).", "r²SCAN+U single point (18 atoms, 144 k-points, spin-polarised): 2.5 min on 16 vCPUs (Intel Xeon).", "Together these used 79 vCPU-minutes."]}}